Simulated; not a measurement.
{"formula": "Sr2Ag2SbP", "space_group": "P-6m2", "property": "surface energy and work function", "of": {"face": "(1 0 -1 0)", "terminations": ["Ag (out of AgSb), with P (out of AgP) at 1.33 Å and 2 Sr at 2.65 Å beneath it as cut", "Ag (out of AgP), with Sb (out of AgSb) at 1.33 Å and 2 Sr at 2.65 Å beneath it as cut"]}, "method": {"name": "r²SCAN+rVV10 on a slab", "program": "dft", "known_error": "In our r²SCAN tests, work functions were 0.2 eV too low on average and up to 0.7 (37 faces of 16 crystals), and five elements' mean surface energies within 21% of measurement; compounds' are untested."}, "notes": ["The surface stress is rough: in our test on one face of a metal, it went from 0.8 to 1.9 N/m with the mesh and the thickness.", "The cut isn't flat, but goes round some atoms.", "The slab's two sides differ, so its energy and stress are their means, and any pair of numbers is in the order of the terminations.", "The slab is bare and stoichiometric. A learned potential (PET-OMat) chose its cut and starting positions, from which r²SCAN+rVV10 relaxed it, with its middle held. A reconstruction may have been missed, and no other thickness was tried.", "The values leave out spin–orbit coupling."], "caution": "Some of these results are doubtful; see the notes after them.", "values": {"mean_surface_energy_J_per_m2": 0.9, "work_function_eV": null, "mean_tensile_surface_stress_averaged_over_directions_N_per_m": 0.3, "outer_atoms_move_out_from_slab_middle_A": [{"Ag": -0.53}, {"Ag": -0.04}]}, "structure": {"cell": {"a": 4.598, "c": 8.387}, "sites": [["Sr", "2g", 0, 0, 0.2377], ["Ag", "1c", "1/3", "2/3", 0], ["Ag", "1f", "2/3", "1/3", 0.5], ["Sb", "1d", "1/3", "2/3", 0.5], ["P", "1e", "2/3", "1/3", 0]], "relaxed_in": "r²SCAN+rVV10", "starting_structure": "a calculated one from the Open Quantum Materials Database", "slab": {"atoms": 24, "thickness_A": 15.9, "surface_cell": {"a": 4.6, "b": 8.39, "gamma": 90.0}}}, "ground_state": {"method": "r²SCAN+rVV10", "program": "dft", "energy_above_hull_meV_per_atom": 41, "magnetic_order": "none"}, "notes_on_the_results": {"notes": ["Those differ slightly, which adds to the error of any difference between the runs, and can by itself fail a check.", "The crystal has next to no gap, but the slab has one of 0.40 eV, and its Fermi level is taken at the middle of that. So its levels are unreliable, and aren't given as values.", "The cut breaks 20.7 Sr–Ag (3.32 to 3.45 Å), 5.2 Sr–P (3.32 Å), 5.2 Sr–Sb (3.45 Å), 2.6 Ag–P (2.65 Å) and 2.6 Ag–Sb (2.65 Å) bonds per nm², for the two new faces together.", "The remaining notes are on the crystal's structure and ground state.", "The crystal's relaxation began in space group P3m1 with 6 atoms in the primitive cell, and ended within 0.03 Å of the higher symmetry of space group P-6m2.", "The ground state's bands, in r²SCAN+rVV10, touch or overlap only slightly, and that functional can close a real gap."]}, "run_times": {"this_property": ["The learned potential PET-OMat, first guess at the structure, which DFT may not use (6 atoms): 12 s on 4 vCPUs (AMD EPYC).", "The learned potential PET-OMat, screening and relaxations of candidate slabs, 3 runs (at most 112 atoms): from 22 s (1 face) to 3.6 min (13 faces) on 16 vCPUs (AMD EPYC), summing to 5.1 min.", "r²SCAN+rVV10 relaxation in a fixed cell, 2 runs (cell with vacuum, 5 steps): 54 s (24 atoms, 40 k-points) and 86 s (42 atoms, 15 k-points) on 16 vCPUs (AMD EPYC).", "r²SCAN+rVV10 single point, 5 runs: from 34 s (6 atoms, 1,428 k-points) to 2.1 min (42 atoms, 35 k-points, cell with vacuum) on 16 vCPUs (AMD EPYC), summing to 5.0 min.", "r²SCAN+rVV10 single point with band energies, 2 runs (cell with vacuum): 81 s (24 atoms, 84 k-points, bands at 22 k-points) and 2.6 min (42 atoms, 35 k-points, bands at 17 k-points) on 16 vCPUs (AMD EPYC).", "r²SCAN+rVV10 relaxation in a fixed cell (24 atoms, 40 k-points, cell with vacuum, 6 steps): 8.7 min on 16 vCPUs (Intel Xeon).", "r²SCAN+rVV10 single point (24 atoms, 84 k-points, cell with vacuum): 2.8 min on 16 vCPUs (Intel Xeon).", "Together these used 7.5 vCPU-hours.", "These runs were for 3 cuts of its faces together."]}}